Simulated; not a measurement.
{"formula": "Co3Rh2", "space_group": "C2/m", "property": "Bader charges", "method": {"name": "r²SCAN, with Bader's analysis of the density", "program": "our DFT code", "known_error": "In our tests on over 100 crystals, our DFT code's and VASP's mean charges of an element differed by 0.01 e in the median, and by about 0.3 e at most, in perchlorates, where our DFT code's match a calculation with all the electrons."}, "notes": ["A Bader charge is not an oxidation state: in a salt it's usually smaller, and in an alloy it also counts how the atoms share the space.", "Our own script averages the atoms' charges, and gives any maximum of the density on a bond between two like atoms of a non-metal or metalloid to those atoms.", "Electrons between the atoms, as in an electride, count as an atom's unless the density has a maximum there.", "The remaining notes are on the crystal's structure and ground state.", "r²SCAN puts the magnetic metals Cr, Fe and Co too low in energy beside many of their compounds, so one that has been made can seem unstable, most of all where that element is among its competing phases.", "r²SCAN can give a metal moments that are too large, or that the real one lacks, and can choose the wrong order."], "caution": "The crystal's structure or ground state is in some doubt; see the notes after the results.", "structure": {"cell": {"a": 8.178, "b": 3.65, "c": 5.785, "beta": 134.14}, "sites": [["Co", "2a", 0, 0, 0], ["Co", "4i", 0.2015, 0, 0.5988], ["Rh", "4i", 0.4071, 0, 0.203]], "relaxed_in": "r²SCAN", "starting_structure": "a calculated one from the Alexandria database"}, "values": {"mean_charges_e": {"Co": 0.27, "Rh": -0.41}, "mean_basin_volumes_Å3": {"Co": 10.7, "Rh": 15.0}}, "ground_state": {"method": "r²SCAN", "program": "our DFT code", "energy_above_hull_meV_per_atom": 49, "magnetic_order": "ferromagnetic"}, "notes_on_the_results": {"notes": ["The remaining notes are on the crystal's structure and ground state.", "The ground state leaves out spin–orbit coupling, which is strong on Rh, and can change or remove the moments, and with them the order and any gap."]}, "run_times": {"this_property": ["Our DFT code, r²SCAN single point with Bader charges (5 atoms, 1,440 k-points, spin-polarised): 44 s on 16 vCPUs (Intel Xeon)."]}}